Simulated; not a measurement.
{"series": "Capture at the levels of N_O in rhombohedral LaAlO₃", "what_changes": "the charge", "about": "These values are gathered from the members' own records, and the series may have further members that aren't given here. A pair of members is compared in the methods that have both. The methods disagree on it if two put it in opposite orders, each by more than any stated margin, and it's otherwise too close to tell if one is within that margin. Signs are counted likewise. A percentage is null where the mean size is within the margin. Agreement between methods doesn't show that they're right.", "quantities": [{"quantity": "the level above the valence band, in eV", "methods_and_checks": ["DFT, in supercells of 120 to 224 sites, with the screened hybrid HSE06, r²SCAN with 1/ε∞ of exact exchange (DD-r²SCAN), the middle-range hybrid HISS and plain r²SCAN. Each has its own band edges and its own curves, along the line between the two charges' minima. A small v is a vacancy. HSE06's levels passed their lab check, missing 55 measured ones, mostly in Si, Ge and GaN, by 0.13 eV on average (10% of the gap), while HISS's and r²SCAN's failed it. HSE06's differences within a host missed by 0.14 eV, nearly their own mean size, its only three in oxides were about 0.4 eV too shallow, and no gate oxide or silicon nitride was checked."], "members": [{"member": "(+4/+3)", "note": "Its own record has further notes. In N_O(+4), N has left its site. In N_O(+3), N has left its site. It's outside the gap in r²SCAN."}, {"member": "(+1/0)", "note": "+1 is never the stable charge. Its own record has further notes.", "HSE06": 1.26, "DD-r²SCAN": 1.74, "HISS": 1.78, "r²SCAN": 0.63}, {"member": "(0/-1)", "HSE06": 1.94, "DD-r²SCAN": 2.52, "HISS": 2.6, "r²SCAN": 1.26}]}, {"quantity": "the mean of the two charges' relaxation energies, in eV", "methods_and_checks": ["DFT, in supercells of 120 to 224 sites, with the screened hybrid HSE06, r²SCAN with 1/ε∞ of exact exchange (DD-r²SCAN), the middle-range hybrid HISS and plain r²SCAN. Each has its own band edges and its own curves, along the line between the two charges' minima. A small v is a vacancy. These missed their lab check: 20 in HSE06, mostly in GaN, were too large by 0.17 eV on average (53% of their mean), as an offset and not a factor, though changes within a host were good to 28%."], "members": [{"member": "(+4/+3)", "note": "Its own record has further notes. In N_O(+4), N has left its site. In N_O(+3), N has left its site. HSE06's and r²SCAN's rest on an extended curve."}, {"member": "(+1/0)", "note": "+1 is never the stable charge. Its own record has further notes.", "HSE06": 1.02, "DD-r²SCAN": 1.08, "HISS": 1.16, "r²SCAN": 0.83}, {"member": "(0/-1)", "HSE06": 1.05, "DD-r²SCAN": 1.09, "HISS": 1.14, "r²SCAN": 0.95}]}, {"quantity": "the classical barrier to capturing an electron, in eV, where the level is in the gap and the curves give one under 2.5", "methods_and_checks": ["DFT, in supercells of 120 to 224 sites, with the screened hybrid HSE06, r²SCAN with 1/ε∞ of exact exchange (DD-r²SCAN), the middle-range hybrid HISS and plain r²SCAN. Each has its own band edges and its own curves, along the line between the two charges' minima. A small v is a vacancy. These missed their lab check: half of 16 in HSE06 were 0.12 to 2.3 eV where the measured activation energy is under 0.09, so a high one doesn't show that the real capture is slow."], "members": [{"member": "(+4/+3)", "note": "Its own record has further notes. In N_O(+4), N has left its site. In N_O(+3), N has left its site. DD-r²SCAN's rests on an extended curve."}, {"member": "(+1/0)", "note": "+1 is never the stable charge. Its own record has further notes. HSE06's, DD-r²SCAN's, HISS's and r²SCAN's rest on an extended curve."}, {"member": "(0/-1)"}]}, {"quantity": "the classical barrier to capturing a hole, in eV, where the level is in the gap and the curves give one under 2.5", "methods_and_checks": ["DFT, in supercells of 120 to 224 sites, with the screened hybrid HSE06, r²SCAN with 1/ε∞ of exact exchange (DD-r²SCAN), the middle-range hybrid HISS and plain r²SCAN. Each has its own band edges and its own curves, along the line between the two charges' minima. A small v is a vacancy. These missed their lab check: half of 16 in HSE06 were 0.12 to 2.3 eV where the measured activation energy is under 0.09, so a high one doesn't show that the real capture is slow."], "members": [{"member": "(+4/+3)", "note": "Its own record has further notes. In N_O(+4), N has left its site. In N_O(+3), N has left its site."}, {"member": "(+1/0)", "note": "+1 is never the stable charge. Its own record has further notes.", "HSE06": 0.03, "r²SCAN": 0.01}, {"member": "(0/-1)", "note": "HSE06's, DD-r²SCAN's, HISS's and r²SCAN's rest on an extended curve."}]}]}